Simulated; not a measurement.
{"formula": "Sc2Ru", "space_group": "I4/mmm", "property": "electric field gradients and quadrupole couplings", "method": {"name": "r²SCAN", "program": "dft", "known_error": "In our tests on 74 crystals, 83 quadrupole couplings of various elements lay typically 10% from the measured ones, and within 25% four times in five, though small ones can be far off."}, "notes": ["The gradients are for atoms at rest. Vzz is the tensor's principal value of largest size. A coupling is the size of eQVzz/h, for the isotope's tabulated quadrupole moment Q (Stone, IAEA, INDC(NDS)-0833, 2021)."], "caution": "Some of these results are doubtful; see the notes after them.", "values": {"sites": {"Sc": {"Vzz_1e21_V_per_m2": 1.09, "asymmetry": 0.0, "Vzz_axis": "along c (towards a neighbouring Sc)", "isotope": "45Sc", "quadrupole_coupling_size_MHz": 5.78, "highest_NQR_line_MHz": 1.24}, "Ru": {"Vzz_1e21_V_per_m2": 4.96, "asymmetry": 0.0, "isotope": "101Ru", "quadrupole_coupling_size_MHz": 55.1, "highest_NQR_line_MHz": 16.5}}}, "structure": {"cell": {"a": 3.236, "c": 11.366}, "sites": [["Sc", "4e", 0, 0, 0.367], ["Ru", "2a", 0, 0, 0]], "relaxed_in": "r²SCAN", "starting_structure": "a calculated one, made by putting other elements into a structure from the Materials Project or the Crystallography Open Database and relaxing it with the learned potential PET-OMat"}, "ground_state": {"method": "r²SCAN", "program": "dft", "energy_above_hull_meV_per_atom": 0, "magnetic_order": "none"}, "notes_on_the_results": {"notes": ["At Ru, a coarser mesh of k-points may change the gradient by up to a quarter, or by 0.04 × 10²¹ V/m² where it is small.", "The remaining notes are on the crystal's structure and ground state.", "The ground state's bands, in r²SCAN, touch or overlap only slightly, and that functional can close a real gap."]}, "run_times": {"this_property": ["r²SCAN single point with electric field gradients (3 atoms, 18,000 k-points): 13 s on 16 vCPUs (AMD EPYC).", "r²SCAN single point with electric field gradients (3 atoms, 6,561 k-points): 18 s on 4 vCPUs (AMD EPYC).", "Together these used 4.7 vCPU-minutes."]}}